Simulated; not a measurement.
{"formula": "GeTeSe", "space_group": "Immm", "property": "orbital make-up of the electronic states", "method": {"name": "r²SCAN+rVV10, with Löwdin's projections of the states", "program": "our DFT code", "known_error": "In our tests on 61 crystals, our DFT code and VASP agreed within 0.05 eV on a centre and 1 point on a share nine times in ten, but another choice of orbitals often changes a share by 10 to 60% of itself, and typically moves a centre by 0.1 eV, or by 0.3 for an early metal's d and 0.7 for a metal's p."}, "notes": ["Our DFT code projects the states on free atoms' orbitals, made orthogonal by Löwdin's method, and our own script averages over energy, so counts and shares are approximate.", "A shell's centre is the mean energy of the middle 80% of its filled states, over all its element's atoms, and its marks are the means around their 10% and 90% points. Its count includes its share of the bonds, so a formally empty shell has one too.", "Energies are from the Fermi level, and states are counted down to −17 eV. A shell may have gaps between its marks, so its centre is a mean and needn't be a level. Weight in a distant band can pull a mark far out, and the centre too.", "Densities of states are of both spins, and are converged to about 5%, except beside narrow peaks and in dips. Those at the Fermi level are averaged over about 0.1 eV, so beside a steep edge they take in its tail.", "The rest of the states lies in shells that aren't named, such as most elements' outer s, or in no orbital, as between the atoms.", "These states are calculated without spin–orbit coupling, which would split Se 4p and Te 5p."], "values": {"filled_shells": {"Ge 4s": {"electrons_per_atom": 1.4, "centre_eV": -10.07, "lower_mark_eV": -14.8, "upper_mark_eV": -6.1}, "Ge 4p": {"electrons_per_atom": 2.3, "centre_eV": null, "lower_mark_eV": null, "upper_mark_eV": -2.8}, "Te 5s": {"electrons_per_atom": 1.8, "centre_eV": -11.51, "lower_mark_eV": -13.1, "upper_mark_eV": -6.3}, "Te 5p": {"electrons_per_atom": 4.1, "centre_eV": -3.19, "lower_mark_eV": -6.6, "upper_mark_eV": -0.9}, "Se 4p": {"electrons_per_atom": 4.4, "centre_eV": -3.62, "lower_mark_eV": -7.0, "upper_mark_eV": -1.9}}, "states_at_the_fermi_level_per_eV_per_atom": 0.23, "mean_states_per_eV_per_atom_in_ranges_from_the_fermi_level": {"−1.5 to 0 eV": 0.2, "−0.3 to 0 eV": 0.17, "0 to 0.3 eV": 0.26, "0 to 1.5 eV": 0.44}, "shares_at_the_fermi_level_percent": {"Te 5p": 68, "Se 4p": 11, "Ge 4s": 11, "Ge 4p": 5, "the rest": 4}, "states_at_the_fermi_level_per_eV_per_atom_of_its_element": {"Ge 4s": 0.077, "Ge 4p": 0.031, "Te 5s": 0.002, "Te 5p": 0.47, "Se 4p": 0.079}}, "structure": {"cell": {"a": 3.752, "b": 7.76, "c": 12.373}, "sites": [["Ge", "4i", 0, 0, 0.1351], ["Te", "4g", 0, 0.2572, 0], ["Se", "4j", 0.5, 0, 0.2585]], "relaxed_in": "r²SCAN+rVV10", "starting_structure": "a calculated one from the Alexandria database"}, "ground_state": {"method": "r²SCAN+rVV10", "program": "our DFT code", "energy_above_hull_meV_per_atom": 65, "magnetic_order": "none"}, "notes_on_the_results": {"notes": ["Part of Ge 4p lies far down, among the s bands, which pull its lower mark down to −13.4 eV, and can pull its centre too, which comes out at −5.80 eV, so neither is given as a value.", "Within 1.5 eV of the Fermi level the density of states, per eV and atom and averaged over about 0.1 eV, is highest (0.78) at +0.85 eV. It stays above half of that from +0.43 to +1.13 eV. Within 1.5 eV of the Fermi level it is lowest (0.15) at the upper end of that range."]}, "run_times": {"this_property": ["Our DFT code, r²SCAN+rVV10 single point with density of states (6 atoms, 11×11×11 k-mesh, 19×19×19 k-mesh for the density of states): 56 s on 16 vCPUs (AMD EPYC)."]}}